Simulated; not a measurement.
{"formula": "C2H6O2", "space_group": "P2_12_12_1", "property": "band gap under pressure", "method": {"name": "r²SCAN+rVV10, from cells of slightly less and more volume with the shape and atoms relaxed, at 0 K", "program": "dft", "known_error": "In our tests of r²SCAN on nine mostly stiff crystals without moments, the gap's dE/d ln V was on average 1.0 eV from the measured one and its dE/dP 7 meV per GPa, though a soft crystal's error per GPa can be many times that."}, "notes": ["Its molecules, chains or layers are only weakly bound to one another, so the modulus, and any slope per GPa, is rough.", "The remaining notes are on the crystal's structure and ground state.", "In a crystal of molecules, the gap in r²SCAN+rVV10 was typically 35 to 45% narrower than by G₀W₀ in our tests."], "values": {"gap_slope_with_pressure_meV_per_GPa": 172, "gap_slope_with_log_volume_eV": -2.19, "least_direct_gap_slope_with_log_volume_eV": -1.84, "hydrostatic_bulk_modulus_GPa": 12.8}, "structure": {"cell": {"a": 4.803, "b": 6.724, "c": 9.124}, "sites": [["C", "4a", 0.0257, -0.0099, 0.3712], ["C", "4a", 0.1009, 0.9786, 0.5315], ["H", "4a", 0.0122, 0.8437, 0.5798], ["H", "4a", 0.0934, 0.6014, 0.8026], ["H", "4a", 0.1069, 0.8591, 0.3144], ["H", "4a", 0.122, 0.1219, 0.3224], ["H", "4a", 0.1612, 0.3726, 0.6228], ["H", "4a", 0.1717, 0.0289, 0.0421], ["O", "4a", 0.0054, 0.649, 0.894], ["O", "4a", 0.2318, 0.5056, 0.6502]], "relaxed_in": "r²SCAN+rVV10", "starting_structure": "a measured one from the Crystallography Open Database"}, "ground_state": {"method": "r²SCAN+rVV10", "program": "dft", "energy_above_hull_meV_per_atom": 157, "band_gap_eV": 6.12, "magnetic_order": "none"}, "notes_on_the_results": {"notes": ["With 2% less and more volume (steps of 0.02 in ln V), and the shape and atoms relaxed, the pressure changes by +0.27 and −0.24 GPa, which is a bulk modulus of 12.8 GPa. Each 1% of volume changes a by 0.41%, b by 0.42% and c by 0.17%.", "The r²SCAN+rVV10 gap changes by +46 meV when squeezed and by −41 meV when stretched, so dE/d ln V is −2.19 eV and dE/dP is 171.5 meV per GPa.", "The least direct gap changes by +39 meV when squeezed and by −35 meV when stretched, so its dE/d ln V is −1.84 eV and its dE/dP is 144.4 meV per GPa.", "The remaining notes are on the crystal's structure and ground state.", "Its volume ends 8% smaller than in the measured structure from which it began. The calculation leaves out thermal and zero-point expansion."]}, "run_times": {"this_property": ["r²SCAN+rVV10 relaxation in a fixed cell, 6 runs (40 atoms, 120 k-points): from 12 s (1 step) to 62 s (8 steps) on 16 vCPUs (Intel Xeon), summing to 3.5 min.", "r²SCAN+rVV10 single point with band energies, 3 runs (40 atoms, 36 k-points): from 10 s (bands at 46 k-points) to 23 s (bands at 49 k-points) on 16 vCPUs (Intel Xeon), summing to 46 s.", "Together these used 68 vCPU-minutes."]}}